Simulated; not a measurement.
{"formula": "K2PtH4", "space_group": "P4_2/mnm", "property": "phonon spectrum", "method": {"name": "harmonic phonons by finite displacements in r²SCAN", "program": "The DFT code for the forces and phonopy 4.13 for the interpolation, with our own scripts for the force constants and sums", "known_error": "In our tests of r²SCAN on insulators without moments, the highest optical frequency at Γ, without any longitudinal shift, was typically 1.3% from the measured one (91 crystals) and the entropy at 298 K 1.2% (62), with nine in ten within about 6 and 4%, but one soft polar mode was 30% too low."}, "notes": ["The force constants are from frozen waves at 10 distinct wavevectors, on a superlattice that is at least 22 Å across.", "The LO–TO splitting is from Born charges and ε∞ found by perturbation theory with r²SCAN.", "The sums over the modes are given whether or not the crystal survives to each temperature, and leave out anharmonicity and thermal expansion.", "An instability between the calculated wavevectors could be missed, as could a weak one to a uniform strain.", "The Debye temperature is that of a Debye spectrum with the same mean frequency, and can lie far from the usual one, which rests on the sound waves.", "The dispersion's lines are in the reciprocal axes of the conventional cell, and run from Γ up to the wave that doubles the primitive cell. A point with * is interpolated, which is least sure for the lowest branches, and can make a real mode imaginary. At ζ = 0 the longitudinal modes have their shift for that direction.", "The values leave out spin–orbit coupling.", "The remaining notes are on the crystal's structure and ground state.", "The gap in r²SCAN is typically 20 to 30% too narrow, by our tests.", "With spin–orbit coupling a gap in r²SCAN is usually too narrow, so it needn't be nearer the real one than the gap without."], "values": {"has_imaginary_modes": false, "highest_frequency_cm-1": 2083, "optical_frequencies_at_gamma_cm-1": [56, 56, 73, 78, 78, 82, 97, 104, 116, 116, 119, 119, 133, 133, 146, 412, 417, 417, 434, 440, 440, 838, 838, 851, 851, 871, 872, 884, 884, 887, 887, 1680, 1680, 1688, 1703, 2070, 2073, 2080, 2082], "frequencies_at_zone_boundary_cm-1": {"Z": [31, 31, 31, 31, 51, 51, 92, 92, 92, 92, 108, 108, 126, 126, 129, 129, 144, 144, 418, 418, 423, 423, 439, 439, 838, 838, 851, 851, 872, 872, 884, 884, 887, 887, 1680, 1680, 1734, 1734, 2072, 2072, 2081, 2081], "R": [37, 37, 42, 42, 77, 77, 95, 95, 108, 108, 109, 109, 120, 120, 123, 123, 130, 130, 411, 411, 419, 419, 451, 451, 838, 838, 851, 851, 872, 872, 885, 885, 887, 887, 1655, 1655, 1734, 1734, 2072, 2072, 2080, 2080], "X": [42, 42, 46, 46, 68, 68, 90, 90, 102, 102, 114, 114, 117, 117, 124, 124, 140, 140, 414, 414, 418, 418, 445, 445, 838, 838, 851, 851, 872, 872, 885, 885, 888, 888, 1691, 1691, 1699, 1699, 2072, 2072, 2080, 2080], "M": [54, 54, 55, 55, 81, 81, 81, 81, 84, 84, 96, 96, 122, 122, 134, 134, 158, 158, 393, 393, 419, 419, 450, 450, 839, 839, 851, 851, 872, 872, 884, 884, 888, 888, 1686, 1686, 1687, 1687, 2073, 2073, 2081, 2081], "A": [56, 56, 61, 61, 72, 72, 82, 82, 98, 98, 104, 104, 106, 106, 139, 139, 149, 149, 394, 394, 419, 419, 450, 450, 839, 839, 851, 851, 872, 872, 885, 885, 888, 888, 1686, 1686, 1695, 1695, 2073, 2073, 2080, 2080]}, "dispersion_cm-1": {"(ζ, 0, 0)": {"ζ = 0": [0, 0, 0, 56, 56, 73, 78, 78, 82, 97, 104, 116, 119, 119, 133, 133, 146, 156, 412, 417, 417, 434, 440, 440, 838, 838, 851, 851, 871, 872, 884, 885, 887, 888, 1680, 1688, 1703, 1717, 2070, 2073, 2080, 2082], "ζ = 1/4*": [22, 24, 41, 53, 64, 65, 84, 85, 94, 100, 102, 115, 119, 123, 128, 130, 140, 150, 411, 418, 418, 425, 442, 443, 838, 838, 851, 851, 871, 872, 885, 885, 887, 888, 1687, 1687, 1698, 1710, 2072, 2073, 2079, 2083], "ζ = 1/2": [42, 42, 46, 46, 68, 68, 90, 90, 102, 102, 114, 114, 117, 117, 124, 124, 140, 140, 414, 414, 418, 418, 445, 445, 838, 838, 851, 851, 872, 872, 885, 885, 888, 888, 1691, 1691, 1699, 1699, 2072, 2072, 2080, 2080]}, "(ζ, ζ, 0)": {"ζ = 0": [0, 0, 0, 56, 56, 73, 78, 78, 82, 97, 104, 116, 119, 119, 133, 133, 146, 156, 412, 417, 417, 434, 440, 440, 838, 838, 851, 851, 871, 872, 884, 885, 887, 888, 1680, 1688, 1703, 1717, 2070, 2073, 2080, 2082], "ζ = 1/4": [31, 33, 54, 62, 62, 64, 81, 88, 95, 97, 109, 111, 114, 117, 127, 131, 145, 157, 403, 415, 418, 418, 445, 445, 838, 838, 851, 851, 871, 872, 884, 885, 888, 888, 1683, 1687, 1695, 1709, 2072, 2073, 2080, 2081], "ζ = 1/2": [54, 54, 55, 55, 81, 81, 81, 81, 84, 84, 96, 96, 122, 122, 134, 134, 158, 158, 393, 393, 419, 419, 450, 450, 839, 839, 851, 851, 872, 872, 884, 884, 888, 888, 1686, 1686, 1687, 1687, 2073, 2073, 2081, 2081]}, "(0, 0, ζ)": {"ζ = 0": [0, 0, 0, 56, 56, 73, 78, 78, 82, 97, 116, 116, 119, 119, 133, 133, 143, 146, 412, 417, 417, 434, 440, 440, 838, 838, 851, 851, 871, 873, 884, 884, 887, 887, 1680, 1680, 1703, 1758, 2070, 2073, 2080, 2082], "ζ = 1/4*": [16, 16, 28, 46, 46, 67, 85, 85, 86, 97, 111, 111, 124, 124, 131, 131, 143, 146, 416, 418, 418, 431, 440, 440, 838, 838, 851, 851, 871, 873, 884, 884, 887, 887, 1680, 1680, 1715, 1749, 2072, 2073, 2080, 2082], "ζ = 1/2": [31, 31, 31, 31, 51, 51, 92, 92, 92, 92, 108, 108, 126, 126, 129, 129, 144, 144, 418, 418, 423, 423, 439, 439, 838, 838, 851, 851, 872, 872, 884, 884, 887, 887, 1680, 1680, 1734, 1734, 2072, 2072, 2081, 2081]}}, "density_of_states": {"bin_width_cm-1": 200, "percent_of_modes": [43, 1, 14, 0, 24, 0, 0, 0, 10, 0, 10]}, "mean_frequency_cm-1": 666, "mean_frequency_by_element_cm-1": {"K": 111, "Pt": 80, "H": 1090}, "debye_temperature_of_the_mean_frequency_K": 1278, "widest_gap_cm-1": 767, "branch_groups": [{"branches": 18, "range_cm-1": [0, 158], "kinetic_energy_percent": {"K": 66, "Pt": 33}}, {"branches": 6, "range_cm-1": [393, 451], "kinetic_energy_percent": {"H": 99}}, {"branches": 2, "range_cm-1": [838, 839], "kinetic_energy_percent": {"H": 100}}, {"branches": 2, "range_cm-1": [851, 851], "kinetic_energy_percent": {"H": 100}}, {"branches": 2, "range_cm-1": [871, 873], "kinetic_energy_percent": {"H": 99}}, {"branches": 4, "range_cm-1": [884, 888], "kinetic_energy_percent": {"H": 99}}, {"branches": 4, "range_cm-1": [1655, 1758], "kinetic_energy_percent": {"H": 99}}, {"branches": 4, "range_cm-1": [2070, 2083], "kinetic_energy_percent": {"H": 100}}], "zero_point_energy_meV_per_atom": 123.9, "vibrational_free_energy_meV_per_atom": {"50 K": 123, "100 K": 120, "200 K": 106, "298 K": 86, "600 K": -4, "1000 K": -170}, "vibrational_entropy_J_per_K_mol_atoms": {"50 K": 4.0, "100 K": 9.4, "200 K": 17.0, "298 K": 22.4, "600 K": 34.2, "1000 K": 44.8}, "isochoric_heat_capacity_J_per_K_mol_atoms": {"50 K": 6.1, "100 K": 9.4, "200 K": 12.4, "298 K": 14.7, "600 K": 19.2, "1000 K": 22.0}, "isochoric_specific_heat_at_298_K_J_per_g_K": 0.372, "mean_on_site_force_constant_N_per_m": {"K": 32, "Pt": 354, "H": 92}, "rms_displacement_along_one_axis_at_298_K_Å": {"K": 0.16, "Pt": 0.134, "H": 0.206}, "rms_displacement_along_one_axis_at_0_K_Å": {"K": 0.066, "Pt": 0.041, "H": 0.15}, "rms_displacement_by_axis_at_298_K_Å": {"K": {"c": 0.167, "perpendicular to c": 0.156}, "Pt": {"c": 0.139, "perpendicular to c": 0.131}, "H": {"c": 0.192, "perpendicular to c": 0.213}}}, "structure": {"cell": {"a": 5.583, "c": 8.107}, "sites": [["K", "4d", 0, 0.5, 0.25], ["Pt", "2a", 0, 0, 0], ["H", "4e", 0, 0, 0.2032], ["H", "4f", 0.2088, 0.2088, 0]], "relaxed_in": "r²SCAN", "starting_structure": "a calculated one from the Materials Project"}, "ground_state": {"method": "r²SCAN", "program": "dft", "energy_above_hull_meV_per_atom": 0, "magnetic_order": "none"}, "notes_on_the_results": {"notes": ["The optical frequencies at Γ are without the shift of the longitudinal modes, which takes none above the highest.", "The zone's boundary is listed only where a wave doubles the cell. The softest mode there has 67% of its kinetic energy on Pt and 32% on K, and moves the atoms mostly perpendicular to c."]}, "run_times": {"this_property": ["r²SCAN single point, 33 runs: from 9 s (14 atoms, 32 k-points) to 22 s (28 atoms, 16 k-points) on 4 vCPUs (AMD EPYC), summing to 9.6 min.", "r²SCAN single point, 36 runs (56 atoms, 8 k-points): 12 to 18 s each on 16 vCPUs (AMD EPYC), summing to 8.6 min.", "r²SCAN DFPT permittivity and Born charges with their ground state (14 atoms, 36 k-points, further k-points of its own for the field's response): 9 s on 16 vCPUs (AMD EPYC).", "phonopy, phonon spectrum and thermal properties from given force constants (14 atoms): 3 s on 4 vCPUs (Intel Xeon).", "phonopy, phonon density of states from given force constants (14 atoms): 2 s on 4 vCPUs (Intel Xeon).", "phonopy, phonon dispersion from given force constants (14 atoms): 2 s on 4 vCPUs (Intel Xeon).", "Together these used 3.0 vCPU-hours."]}}